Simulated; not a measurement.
{"formula": "ZrTi5Ga3", "space_group": "P6_3/mcm", "property": "plasma frequency and Fermi velocity", "method": {"name": "r²SCAN", "program": "The DFT code and BoltzTraP2 26.3.1", "known_error": "In our tests on 28 metals, its plasma frequencies missed the measured ones by 13% in the median and were mostly too high, most of all in the magnets Fe and FeSn, at 1.7 and 2.6 times the measured."}, "notes": ["BoltzTraP2 interpolated the bands from 267 irreducible k-points. The sums over the Fermi surface are at 300 K, without spin–orbit coupling. The plasma frequency is Drude's, unscreened. All electrons are taken to have one mean free path λ, which isn't calculated. Correlations that make electrons heavier are left out.", "These are the figures of the magnetic order that is given, and can change much with that order.", "The remaining notes are on the crystal's structure and ground state.", "r²SCAN can give a metal moments that are too large, or that the real one lacks, and can choose the wrong order."], "values": {"plasma_frequency_eV": 2.47, "rms_fermi_velocity_1e5_m_per_s": 2.36, "resistivity_times_mean_free_path_1e-16_ohm_m2": 20.8, "lowest_plasma_frequency_eV": 1.6, "highest_plasma_frequency_eV": 3.64, "resistivity_times_mean_free_path_along_best_axis_1e-16_ohm_m2": 10.4, "resistivity_times_mean_free_path_along_worst_axis_1e-16_ohm_m2": 41.2}, "structure": {"cell": {"a": 7.901, "c": 5.584}, "sites": [["Zr", "2b", 0, 0, 0], ["Ti", "4d", "1/3", "2/3", 0], ["Ti", "6g", 0.3399, 0, 0.25], ["Ga", "6g", 0.6659, 0, 0.25]], "relaxed_in": "r²SCAN", "starting_structure": "a calculated one from the Alexandria database"}, "ground_state": {"method": "r²SCAN", "program": "dft", "energy_above_hull_meV_per_atom": 36, "magnetic_order": "antiferromagnetic"}, "notes_on_the_results": {"notes": ["The plasma frequency is 1.60 eV in the ab plane and 3.64 along c, with a root mean square of 2.47. On their own k-mesh, these sums have 0.70 states per eV and atom at the Fermi level.", "The resistivity times λ is 41.2 × 10⁻¹⁶ Ω m² in the ab plane and 10.4 along c, with a harmonic mean of 20.8."]}, "run_times": {"this_property": ["r²SCAN single point with band energies, 5 runs (18 atoms, 480 k-points, spin-polarised): from 82 s (bands at 119 k-points) to 3.5 min (bands at 320 k-points) on 16 vCPUs, summing to 11 min.", "BoltzTraP2, band interpolation and Boltzmann transport, 3 runs (18 atoms, 22 bands): from 6 s (47 irreducible k-points) to 6 s (267 irreducible k-points) on 4 vCPUs (AMD EPYC), summing to 18 s.", "Together these used 3.0 vCPU-hours."]}}